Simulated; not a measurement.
{"formula": "SrYAgS3", "space_group": "C2/m", "property": "dielectric response", "method": {"name": "r²SCAN perturbation theory, at 0 K", "program": "dft", "known_error": "In our tests against measurements, in r²SCAN, electronic permittivities over 5, in transition metals' compounds, were typically 16% too high (12 crystals), and static ones under 20 in those compounds were 13% off (10, mostly measured at room temperature)."}, "notes": ["In our tests on crystals that have gaps under 1.5 eV and no Pb or Bi, the electronic permittivity was up to 40% off.", "The indices and the reflectance, at normal incidence, hold well below the gap and above the vibrations, and the polarisability is by Clausius and Mossotti's relation. A single permittivity is a mean over directions, and the single index and the reflectance follow from the mean electronic permittivity. The principal indices are listed lowest first, and the birefringence is their spread.", "Tensors have x along a and y in the plane of a and b, and a Born tensor is that of the atom at its site's listed position, with a row for each direction of the field. An element's sites are numbered in the structure's order.", "The listed frequencies are harmonic, at Γ and transverse, with each degenerate set given once. Stability away from Γ wasn't calculated.", "The remaining notes are on the crystal's structure and ground state.", "r²SCAN puts Cu's and Ag's filled d levels too high, so such a compound's gap is typically 0.6 to 1.1 eV too narrow, and can close."], "caution": "Some of these results are doubtful; see the notes after them.", "values": {"static_permittivity": 16.8, "electronic_permittivity": 5.97, "ionic_permittivity": 10.8, "refractive_index": 2.44, "principal_refractive_indices": [2.417, 2.452, 2.458], "birefringence": 0.041, "reflectance_below_the_gap": 0.176, "electronic_polarisability_Å3_per_formula_unit": 20.8, "static_permittivity_tensor": [[16.2, 0, 0], [0, 21.2, 0], [0, 0, 12.8]], "electronic_permittivity_tensor": [[5.91, 0, -0.09], [0, 6.01, 0], [-0.09, 0, 5.98]], "born_charges_e": [{"site": "Ag", "mean": 1.11, "tensor": [[1.0, 0, 0.04], [0, 1.03, 0], [-0.02, 0, 1.31]]}, {"site": "Sr", "mean": 2.63, "tensor": [[2.51, 0, 0.24], [0, 2.56, 0], [0.13, 0, 2.81]]}, {"site": "Y", "mean": 3.72, "tensor": [[4.15, 0, -0.37], [0, 4.19, 0], [-0.03, 0, 2.83]]}, {"site": "S1", "mean": -2.24, "tensor": [[-2.38, 0, -0.02], [0, -2.05, 0], [0.03, 0, -2.29]]}, {"site": "S2", "mean": -2.49, "tensor": [[-3.32, 0, -0.51], [0, -2.39, 0], [-0.5, 0, -1.76]]}, {"site": "S3", "mean": -2.55, "tensor": [[-2.58, 0, 0.22], [0, -2.74, 0], [0.04, 0, -2.34]]}, {"site": "S4", "mean": -2.54, "tensor": [[-2.23, 0, 0.14], [0, -2.81, 0], [0.12, 0, -2.58]]}], "infrared_active_frequencies_cm-1": [13, 52, 57, 78, 81, 135, 168, 174, 185, 186, 203, 207, 209, 234, 238, 266, 295, 295], "permittivity_that_each_adds": [2.03, 0.3, 0.09, 0.01, 0.05, 1.04, 0.29, 1.24, 2.18, 1.64, 0.26, 0.35, 0.21, 0.42, 0.57, 0.03, 0.03, 0.05], "other_optical_frequencies_cm-1": [48, 57, 74, 83, 102, 109, 129, 139, 169, 203, 210, 221, 236, 253, 281], "highest_polar_longitudinal_frequency_cm-1": 314}, "structure": {"cell": {"a": 17.332, "b": 3.971, "c": 8.362, "beta": 103.61}, "sites": [["Ag", "4i", 0.021, 0, 0.7119], ["Sr", "4i", 0.3668, 0, 0.9297], ["Y", "4i", 0.3354, 0, 0.4137], ["S", "2a", 0, 0, 0], ["S", "2d", 0, 0.5, 0.5], ["S", "4i", 0.1724, 0, 0.3614], ["S", "4i", 0.1802, 0, 0.819]], "relaxed_in": "r²SCAN", "starting_structure": "a calculated one, made by putting other elements into a structure from the Materials Project or the Crystallography Open Database and relaxing it with the learned potential PET-OMat"}, "ground_state": {"method": "r²SCAN", "program": "dft", "energy_above_hull_meV_per_atom": 4, "magnetic_order": "none"}, "notes_on_the_results": {"notes": ["The least direct gap is only 1.21 eV in r²SCAN, whose gaps are usually too narrow, so the electronic permittivity and the figures that grow with it may be too large. In our tests r²SCAN's ε∞ was 7% above measurement in GaAs, but 29% in Cu₂O, whose band edge has d states.", "Of the 10.8 that the ions add to the mean permittivity, 2.18 comes from the vibration at 185 cm⁻¹ (kinetic energy 75% S and 22% Y), 2.03 from that at 13 cm⁻¹ (68% Ag, 13% Sr and 11% S) and 1.64 from that at 186 cm⁻¹ (70% S and 24% Y). The polar vibrations' mean frequency, weighted by what each adds and taken over inverse squares, is 30 cm⁻¹.", "The lowest optical vibration's kinetic energy is 68% Ag, 13% Sr and 11% S, and the highest one's 97% S.", "The lowest frequency is too near zero to tell whether the crystal would distort, since for such a vibration a real one under 20 cm⁻¹ can't be told from an imaginary one.", "The structure's symmetry forbids piezoelectricity."]}, "run_times": {"this_property": ["r²SCAN DFPT Γ-point phonons, permittivity and Born charges with their ground state (12 atoms, 96 k-points, further k-points of its own for the field's response): 6.5 min on 4 vCPUs (Intel Xeon Platinum 8488C).", "r²SCAN DFPT Γ-point phonons with their ground state (12 atoms, 405 k-points): 2.5 min on 16 vCPUs (Intel Xeon).", "Together these used 65 vCPU-minutes."]}}